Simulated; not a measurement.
{"formula": "Ra2CdRuO6", "space_group": "Fm-3m", "property": "orbital make-up of the electronic states", "method": {"name": "r²SCAN, with Löwdin's projections of the states", "program": "our DFT code", "known_error": "In our tests on 61 crystals, our DFT code and VASP agreed within 0.05 eV on a centre and 1 point on a share nine times in ten, but another choice of orbitals often changes a share by 10 to 60% of itself, and typically moves a centre by 0.1 eV, or by 0.3 for an early metal's d and 0.7 for a metal's p."}, "notes": ["Our DFT code projects the states on free atoms' orbitals, made orthogonal by Löwdin's method, and our own script averages over energy, so counts and shares are approximate.", "A shell's centre is the mean energy of the middle 80% of its filled states, over all its element's atoms, and its marks are the means around their 10% and 90% points. Its count includes its share of the bonds, so a formally empty shell has one too.", "What a shell has below the lowest energy that is counted, as in the 2s bands of N, O and F, is left out, so its count can be short.", "In our tests against measurement (in arXiv:1505.05245 and arXiv:2007.11150), r²SCAN put the d states of Zn and Cd 1.6 to 3.2 eV too high.", "Energies are from the Fermi level, and states are counted down to −12 eV, or −17 for Cd 4d. A shell may have gaps between its marks, so its centre is a mean and needn't be a level. Weight in a distant band can pull a mark far out, and the centre too.", "Densities of states are of both spins, and are converged to about 5%, except beside narrow peaks and in dips. Those at the Fermi level are averaged over about 0.1 eV, so beside a steep edge they take in its tail.", "The rest of the states lies in shells that aren't named, such as most elements' outer s, or in no orbital, as between the atoms. Most metals' empty p shells aren't projected on, so their neighbours' counts and shares take in part of that weight.", "The empty d shell of Ra is projected on for the shares, and not for the counts.", "The d shell of Ra is wide enough to take in part of the neighbours' states, so its weight at the Fermi level can be too high.", "The values leave out spin–orbit coupling.", "The remaining notes are on the crystal's structure and ground state.", "Nearly all the compounds of Ra from which the hull is built are copies of like elements' compounds, so a missing competing phase is likelier than usual.", "Without a U, r²SCAN can turn an insulating oxide or halide with moments into a metal.", "The magnetic orders were compared without spin–orbit coupling, which is strong on Ru, and can change which is lowest.", "r²SCAN can give a metal moments that are too large, or that the real one lacks, and can choose the wrong order."], "caution": "The crystal's structure or ground state is in some doubt; see the notes after the results.", "values": {"filled_shells": {"Cd 4d": {"electrons_per_atom": 9.9, "centre_eV": -7.35, "lower_mark_eV": -7.8, "upper_mark_eV": -5.5}, "Ru 4d": {"electrons_per_atom": 5.4, "centre_eV": -4.66, "lower_mark_eV": -6.4, "upper_mark_eV": -0.6}, "O 2p": {"electrons_per_atom": 5.1, "centre_eV": -2.56, "lower_mark_eV": -5.9, "upper_mark_eV": -1.0}}, "states_at_the_fermi_level_per_eV_per_atom": 0.51, "mean_states_per_eV_per_atom_in_ranges_from_the_fermi_level": {"−1.5 to 0 eV": 0.71, "−0.3 to 0 eV": 0.59, "0 to 0.3 eV": 0.33, "0 to 1.5 eV": 0.27}, "shares_at_the_fermi_level_percent": {"O 2p": 54, "Ru 4d": 38, "Ra 6d": 4, "the rest": 4}, "states_at_the_fermi_level_per_eV_per_atom_of_its_element": {"Ra 6d": 0.095, "Cd 4d": 0.01, "Ru 4d": 1.94, "O 2p": 0.46}}, "structure": {"cell": {"a": 8.399}, "sites": [["Ra", "8c", 0.25, 0.25, 0.25], ["Cd", "4a", 0, 0, 0], ["Ru", "4b", 0.5, 0.5, 0.5], ["O", "24e", 0.2708, 0, 0]], "relaxed_in": "r²SCAN", "starting_structure": "a guess, made by putting other elements into another crystal's structure, with its cell estimated from like compounds, by learned potentials and a fit to DFT's volumes"}, "ground_state": {"method": "r²SCAN", "program": "our DFT code", "energy_above_hull_meV_per_atom": 0, "magnetic_order": "antiferromagnetic", "kind_of_order_is_decided_in_this_method": false}, "notes_on_the_results": {"notes": ["Within 1.5 eV of the Fermi level the density of states, per eV and atom and averaged over about 0.1 eV, is highest (1.60) at −1.35 eV. It stays above half of that from −1.53 to −0.88 eV, which reaches beyond those 1.5 eV. Unaveraged, it is under 0.002, as in a gap or a very light band, from about +0.17 to +0.82 eV.", "The remaining notes are on the crystal's structure and ground state.", "The crystal's relaxation began in space group C2/m with 10 atoms in the primitive cell, and ended within 0.03 Å of the higher symmetry of space group Fm-3m.", "The magnetic order is undecided, since the lowest states are too close to rank with confidence."]}, "run_times": {"this_property": ["Our DFT code, r²SCAN single point with density of states, 2 runs (20 atoms, 196 k-points, 1,183-point k-mesh for the density of states, spin-polarised): 70 s to 3.2 min each on 16 vCPUs.", "Of these, the runs added for the analysis of the shells (methods run: r²SCAN) used 19 vCPU-minutes.", "Of these, the runs added for the analysis of the Fermi level (methods run: r²SCAN) used 52 vCPU-minutes.", "A calculation may also rest on runs that weren't added for it."]}}